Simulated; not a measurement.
{"formula": "FePd3Pt12", "space_group": "P4/mmm", "property": "magnetocrystalline anisotropy and orbital moments", "method": {"name": "r²SCAN with spin–orbit coupling, in the projected form, by second variation, summed by tetrahedra", "program": "dft", "known_error": "On 20 ferromagnetic metals in our tests, given their measured structures and orders, it had the measured easy direction for 16 and the anisotropy constant within a factor of two for 10, but another order can reverse its sign. r²SCAN has no unique form for spins that can tilt. On 60 random magnets with small cells, in the DFT code but with smearing, older PAW data and coarser k-meshes, the spin–orbit part in its multicollinear form, which we trust less, differed from the projected form's by a median of 21%, and had the other sign for 6. In the projected form, second variation came within 10% of self-consistent runs for 56 of the 58 of those that had both."}, "notes": ["With so heavy an element, second variation can be a third off a self-consistent result.", "The anisotropy is for 0 K, and includes the dipolar energy. We haven't tested the orbital moments against measurements.", "An element's sites are numbered as they come in the structure.", "The remaining notes are on the crystal's structure and ground state.", "r²SCAN puts the magnetic metals Cr, Fe and Co too low in energy beside many of their compounds, so one that has been made can seem unstable, most of all where that element is among its competing phases.", "r²SCAN can give a metal moments that are too large, or that the real one lacks, and can choose the wrong order."], "structure": {"cell": {"a": 3.918, "c": 15.684}, "sites": [["Fe", "1a", 0, 0, 0], ["Pd", "1b", 0, 0, 0.5], ["Pd", "2g", 0, 0, 0.2483], ["Pt", "1c", 0.5, 0.5, 0], ["Pt", "1d", 0.5, 0.5, 0.5], ["Pt", "2h", 0.5, 0.5, 0.2475], ["Pt", "4i", 0, 0.5, 0.1201], ["Pt", "4i", 0, 0.5, 0.3745]], "relaxed_in": "r²SCAN", "starting_structure": "a calculated one from the Alexandria database"}, "values": {"anisotropy_constant_MJ_per_m3": -0.86, "anisotropy_energy_meV_per_magnetic_atom": -1.3, "easy_plane_at_right_angles_to": "c", "direction_is_clear_of_the_k_point_error": true, "field_that_turns_it_out_of_the_plane_T": 5.8, "spin_magnetisation_T": 0.37, "orbital_moments_μB": {"spins along c": {"Fe": 0.086, "Pd1": -0.037, "Pd2": -0.019, "Pt1": 0.063, "Pt2": 0.08, "Pt3": 0.09, "Pt4": 0.072, "Pt5": 0.057}, "spins along a": {"Fe": 0.081, "Pd1": -0.037, "Pd2": -0.023, "Pt1": 0.063, "Pt2": 0.048, "Pt3": 0.068, "Pt4": 0.078, "Pt5": 0.079}}}, "ground_state": {"method": "r²SCAN", "program": "dft", "energy_above_hull_meV_per_atom": 3, "magnetic_order": "ferromagnetic"}, "notes_on_the_results": {"notes": ["Spin–orbit coupling is added to the collinear state by second variation. In r²SCAN the spin moments within atomic spheres are Fe 3.56, Pd1 0.33, Pd2 0.25, Pt1 0.38, Pt2 0.20, Pt3 0.28, Pt4 0.36, Pt5 0.25 μB. The magnetic atoms are taken to be those of Fe.", "The spins lie in the plane at right angles to c. Along c they cost 1.30 meV per magnetic atom more, so K = −0.86 MJ/m³, to within about 0.08 from the k-points and how they are summed.", "In meV per magnetic atom, the energy along a less that along c is made of −1.08 from spin–orbit coupling in second variation with smearing, −0.16 from removing the smearing and −0.06 from the dipolar fields between the atoms (without a sample's shape). Half the change in each element's spin–orbit energy is Fe −0.11, Pd +0.27, Pt −1.67. That splits what two elements cause together equally between them, and would add up to the first part if second order were exact. Here the shares add up to −1.50, which is far from it, so they are at best a rough guide to which element causes the anisotropy.", "Orbital moments are means over a site's atoms, projected on orthogonalised (Löwdin) atomic orbitals, in second variation, and positive where parallel to the atom's spin.", "As a magnet it has no easy axis, and so no magnetic hardness.", "The dipolar part is summed over the spin density of the run without spin–orbit coupling. It leaves out each atom's field on itself, taking an atom to be all the points that lie nearest to it.", "In its projected form, r²SCAN sees the spin density only along the direction that is being tested, so a tilt of the spins away from that direction has no exchange field.", "The finest k-mesh has 5,400 points. The directions' energies are summed on it by tetrahedra, which have no smearing but converge more slowly with the k-mesh. The density, the spin and orbital moments and the elements' shares have a Gaussian smearing of 0.1 eV. The PAW data and the cutoff, of 627 eV, are the defaults of the DFT code."]}, "run_times": {"this_property": ["r²SCAN single point (16 atoms, 200 k-points, spin-polarised): 61 s on 8 vCPUs (Intel Xeon).", "NumPy and SciPy, dipolar sum over the spin density: 15 s on 8 vCPUs (Intel Xeon).", "r²SCAN single point with force-theorem magnetic anisotropy, continued from the converged state, 2 runs (16 atoms, 200 k-points, spin-polarised): 7.9 min (1,600-point k-mesh for the non-self-consistent bands) and 13 min (5,400-point k-mesh for the non-self-consistent bands) on 8 vCPUs (Intel Xeon).", "Together these used 2.9 vCPU-hours."]}}